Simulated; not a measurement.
{"formula": "NaUI4Cl2", "space_group": "C2", "property": "orbital make-up of the electronic states", "method": {"name": "r²SCAN+U (U = 1 eV on uranium), with Löwdin's projections of the states", "program": "dft", "known_error": "We haven't tested it with a U on an f shell, and without a U another choice of orbitals often changes a share by 10 to 60% of itself, and typically moves a centre by 0.1 eV, or by 0.3 for an early metal's d and 0.7 for a metal's p."}, "notes": ["The DFT code projects the states on free atoms' orbitals, made orthogonal by Löwdin's method, and our own script averages over energy, so counts and shares are approximate.", "A shell's centre is the mean energy of the middle 80% of its filled states, over all its element's atoms, and its marks are the means around their 10% and 90% points. Its count includes its share of the bonds, so a formally empty shell has one too.", "Energies are from the valence-band top, and states are counted down to −12 eV, or −17 for U 6d, I 5p and Cl 3p. A shell may have gaps between its marks, so its centre is a mean and needn't be a level. Weight in a distant band can pull a mark far out, and the centre too.", "The U lowers the filled states of the shell that it acts on and raises the empty ones, so these figures depend on its size.", "In reality the 5f states of U are much changed by spin–orbit coupling and by correlation, which are left out, so their figures are only a rough guide.", "The shares of the highest filled and the lowest empty state are means over any states that are degenerate with them. Those within 0.3 eV can differ, since a flatter band nearby can outweigh that state.", "The rest of the states lies in shells that aren't named, such as most elements' outer s, or in no orbital, as between the atoms. Most metals' empty p shells aren't projected on, so their neighbours' counts and shares take in part of that weight.", "The d shell of U is wide enough to take in part of the neighbours' states, so its weight in the filled states can be too high.", "These states are calculated without spin–orbit coupling, which would split I 5p.", "The remaining notes are on the crystal's structure and ground state.", "The ground state's moments on uranium are the spins alone, without the orbital moments that spin–orbit coupling brings. The real moments on uranium, and their order, may be quite different, or they may vanish.", "In our tests on UO₂, CeO₂ and CeF₃, the gap in r²SCAN+U was about 1 to 3 eV too narrow (against the measured gaps in Chen and Kaltsoyannis, J. Phys. Chem. C 126, 11426, 2022; Lukens et al., Chemical Science, 2023; and Itoh et al., Journal of Luminescence, 2009).", "With spin–orbit coupling a gap in r²SCAN+U is usually too narrow, so it needn't be nearer the real one than the gap without.", "r²SCAN+U can choose the wrong magnetic order, or give one to a crystal that really has none."], "caution": "The crystal's structure or ground state is in some doubt; see the notes after the results.", "values": {"filled_shells": {"U 6d": {"electrons_per_atom": 2.6, "centre_eV": null, "lower_mark_eV": null, "upper_mark_eV": -1.2}, "U 5f": {"electrons_per_atom": 2.8, "centre_eV": -1.12, "lower_mark_eV": -2.2, "upper_mark_eV": -0.6}, "I 5p": {"electrons_per_atom": 5.2, "centre_eV": -1.14, "lower_mark_eV": -2.3, "upper_mark_eV": -0.2}, "Cl 3p": {"electrons_per_atom": 5.3, "centre_eV": -2.71, "lower_mark_eV": -3.6, "upper_mark_eV": -1.6}}, "shares_within_0.3_eV_of_the_valence_band_top_percent": {"I 5p": 91, "U 5f": 4, "Cl 3p": 3, "U 6d": 1, "the rest": 1}, "shares_within_0.3_eV_of_the_conduction_band_bottom_percent": {"U 5f": 68, "I 5p": 23, "Cl 3p": 6, "the rest": 2}, "shares_of_the_highest_filled_state_percent": {"I 5p": 91, "Cl 3p": 3, "U 5f": 3, "U 6d": 2}, "shares_of_the_lowest_empty_state_percent": {"U 5f": 70, "I 5p": 24, "Cl 3p": 3, "the rest": 2}}, "structure": {"cell": {"a": 7.584, "b": 12.308, "c": 7.458, "beta": 112.79}, "sites": [["Na", "2a", 0, 0, 0], ["U", "2b", 0, 0.217, 0.5], ["I", "4c", 0.2353, 0.209, 0.268], ["I", "4c", 0.2495, 0.0464, 0.7497], ["Cl", "4c", 0.2162, 0.3611, 0.721]], "relaxed_in": "r²SCAN+U (U = 1 eV on uranium)", "starting_structure": "a calculated one, made by putting other elements into a structure from the Materials Project or the Crystallography Open Database and relaxing it with the learned potential PET-OMat"}, "ground_state": {"method": "r²SCAN+U", "program": "dft", "energy_above_hull_meV_per_atom": 56, "magnetic_order": "antiferromagnetic"}, "notes_on_the_results": {"notes": ["Part of U 6d lies far down, among the s bands, which pull its lower mark down to −12.7 eV, and can pull its centre too, which comes out at −3.82 eV, so neither is given as a value.", "The remaining notes are on the crystal's structure and ground state.", "The spins lie 7.2 Å or more apart and hardly couple, so they would be paramagnetic at all but the lowest temperatures.", "The electrons with a U may settle in several states, and this is the lowest that a search found in this cell."]}, "run_times": {"this_property": ["r²SCAN+U single point with density of states (16 atoms, 36 k-points, 288-point k-mesh for the density of states, spin-polarised): 2.9 min on 16 vCPUs (Intel Xeon)."]}}